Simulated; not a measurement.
{"formula": "Sr4NiFe3O12", "space_group": "Im-3m", "property": "Bader charges", "method": {"name": "r²SCAN+U (U = 2.4 eV on Ni and 2.5 eV on Fe), with Bader's analysis of the density", "program": "our DFT code", "known_error": "In our tests on over 100 crystals, our DFT code's and VASP's mean charges of an element differed by 0.01 e in the median, and by about 0.3 e at most, in perchlorates, where our DFT code's match a calculation with all the electrons."}, "notes": ["A Bader charge is not an oxidation state: in a salt it's usually smaller, and in an alloy it also counts how the atoms share the space.", "Our own script averages the atoms' charges, and gives any maximum of the density on a bond between two like atoms of a non-metal or metalloid to those atoms.", "Electrons between the atoms, as in an electride, count as an atom's unless the density has a maximum there.", "The remaining notes are on the crystal's structure and ground state.", "r²SCAN+U can choose the wrong magnetic order, or give one to a crystal that really has none."], "caution": "The crystal's structure or ground state is in some doubt; see the notes after the results.", "values": {"mean_charges_e": {"Sr": 1.63, "Ni": 1.48, "Fe": 1.96, "O": -1.16}, "mean_basin_volumes_Å3": {"Sr": 14.9, "Ni": 7.4, "Fe": 6.5, "O": 11.6}}, "structure": {"cell": {"a": 7.667}, "sites": [["Sr", "8c", 0.25, 0.25, 0.25], ["Ni", "2a", 0, 0, 0], ["Fe", "6b", 0, 0.5, 0.5], ["O", "12d", 0.25, 0, 0.5], ["O", "12e", 0.2556, 0, 0]], "relaxed_in": "r²SCAN+U (U = 2.4 eV on Ni and 2.5 eV on Fe)", "starting_structure": "a calculated one from the Alexandria database"}, "ground_state": {"method": "r²SCAN+U", "program": "our DFT code", "energy_above_hull_meV_per_atom": 23, "magnetic_order": "ferromagnetic"}, "notes_on_the_results": {"notes": ["The remaining notes are on the crystal's structure and ground state.", "The crystal comes out as a metal with its U, which suits insulators: a U favours moments, and an order of charges or orbitals that would open a gap can be missed."]}, "run_times": {"this_property": ["Our DFT code, r²SCAN+U single point with Bader charges (20 atoms, 8×8×8 k-mesh, spin-polarised): 34 s on 16 vCPUs (Intel Xeon)."]}}